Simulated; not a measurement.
{"formula": "Ta3V3Pt2", "space_group": "R32", "property": "orbital make-up of the electronic states", "method": {"name": "r²SCAN, with Löwdin's projections of the states", "program": "our DFT code", "known_error": "In our tests on 61 crystals, our DFT code and VASP agreed within 0.05 eV on a centre and 1 point on a share nine times in ten, but another choice of orbitals often changes a share by 10 to 60% of itself, and typically moves a centre by 0.1 eV, or by 0.3 for an early metal's d and 0.7 for a metal's p."}, "notes": ["Our DFT code projects the states on free atoms' orbitals, made orthogonal by Löwdin's method, and our own script averages over energy, so counts and shares are approximate.", "A shell's centre is the mean energy of the middle 80% of its filled states, over all its element's atoms, and its marks are the means around their 10% and 90% points. Its count includes its share of the bonds, so a formally empty shell has one too.", "Energies are from the Fermi level, and states are counted down to −12 eV, or −17 for Ta 5d and V 3d. A shell may have gaps between its marks, so its centre is a mean and needn't be a level. Weight in a distant band can pull a mark far out, and the centre too.", "Densities of states are of both spins, and are converged to about 5%, except beside narrow peaks and in dips. Those at the Fermi level are averaged over about 0.1 eV, so beside a steep edge they take in its tail.", "The rest of the states lies in shells that aren't named, such as most elements' outer s, or in no orbital, as between the atoms. Most metals' empty p shells aren't projected on, so their neighbours' counts and shares take in part of that weight.", "These states are calculated without spin–orbit coupling, which would split Pt 5d and Ta 5d.", "The remaining notes are on the crystal's structure and ground state.", "r²SCAN can give a metal moments that are too large, or that the real one lacks, and can choose the wrong order."], "caution": "The crystal's structure or ground state is in some doubt; see the notes after the results.", "structure": {"cell": {"a": 7.043, "c": 8.716}, "sites": [["Ta", "9d", 0.2569, 0, 0], ["V", "9e", 0.7583, 0, 0.5], ["Pt", "6c", 0, 0, 0.247]], "relaxed_in": "r²SCAN", "starting_structure": "a calculated one from the Open Quantum Materials Database"}, "values": {"filled_shells": {"Ta 5d": {"electrons_per_atom": 4.1, "centre_eV": -2.65, "lower_mark_eV": -5.5, "upper_mark_eV": -0.8}, "V 3d": {"electrons_per_atom": 3.9, "centre_eV": -1.71, "lower_mark_eV": -4.6, "upper_mark_eV": -0.3}, "Pt 5d": {"electrons_per_atom": 8.7, "centre_eV": -4.75, "lower_mark_eV": -5.6, "upper_mark_eV": -2.6}}, "states_at_the_fermi_level_per_eV_per_atom": 0.77, "mean_states_per_eV_per_atom_in_ranges_from_the_fermi_level": {"−1.5 to 0 eV": 0.91, "−0.3 to 0 eV": 0.71, "0 to 0.3 eV": 1.01, "0 to 1.5 eV": 0.9}, "shares_at_the_fermi_level_percent": {"V 3d": 61, "Ta 5d": 22, "Pt 5d": 9, "the rest": 9}, "states_at_the_fermi_level_per_eV_per_atom_of_its_element": {"Ta 5d": 0.44, "V 3d": 1.25, "Pt 5d": 0.28}}, "ground_state": {"method": "r²SCAN", "program": "our DFT code", "energy_above_hull_meV_per_atom": 6, "magnetic_order": "ferrimagnetic"}, "notes_on_the_results": {"notes": ["Within 1.5 eV of the Fermi level the density of states, per eV and atom and averaged over about 0.1 eV, is highest (1.32) at the lower end of that range. Within 1.5 eV of the Fermi level it is lowest (0.50) at +1.25 eV.", "The remaining notes are on the crystal's structure and ground state.", "A non-collinear magnetic order, of which none was calculated, is likely to be lower."]}, "run_times": {"this_property": ["Our DFT code, r²SCAN single point with density of states (8 atoms, 7×7×7 k-mesh, 13×13×13 k-mesh for the density of states, spin-polarised): 3.9 min on 16 vCPUs (Intel Xeon)."]}}